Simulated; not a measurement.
{"formula": "VRh4Zn2In", "space_group": "P4/mmm", "property": "magnetic ground state among collinear orders", "method": {"name": "r²SCAN", "program": "dft", "known_error": "On metals of V to Ni other than oxides and halides in our tests, it told rightly whether a magnet has a net moment or is an antiferromagnet in 82 of 96, made strong magnets' net moments 14% too large on average, and gave moments to 13 of 22 that have no magnetic order. Its competing phases and elements may have used any of our builds. Put on one zero, their energies agreed within 0.13 meV per atom in nine of ten, but about one magnetic run in fifty ended in another state."}, "values": {"magnetic_order": "none", "kind_of_order_is_decided_in_this_method": true, "net_moment_μB_per_formula_unit": 0.0}, "structure": {"cell": {"a": 4.244, "c": 6.27}, "sites": [["V", "1a", 0, 0, 0], ["Rh", "4i", 0, 0.5, 0.2357], ["Zn", "1b", 0, 0, 0.5], ["Zn", "1c", 0.5, 0.5, 0], ["In", "1d", 0.5, 0.5, 0.5]], "relaxed_in": "r²SCAN", "starting_structure": "a calculated one from the Open Quantum Materials Database"}, "ground_state": {"method": "r²SCAN", "program": "dft", "energy_above_hull_meV_per_atom": 17}, "notes_on_the_results": {"notes": ["No lower state came from starting with parallel or opposed spins."]}}